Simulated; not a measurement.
{"formula": "La3Co7Al2", "space_group": "R-3m", "property": "relaxed structure and formation energy", "method": {"name": "r²SCAN", "program": "dft", "known_error": "On magnetic metals in our tests, it missed measured formation enthalpies by 0.08 eV per atom and volumes by 2% on average. Its competing phases and elements may have used any of our builds. Put on one zero, their energies agreed within 0.13 meV per atom in nine of ten, but about one magnetic run in fifty ended in another state."}, "notes": ["The hull is built from a list of measured and predicted phases of these elements, in the same method. Most of those were relaxed by a learned potential and then loosely by DFT, which in a few left the potential's cell as it was.", "In our tests the cohesive energies of 22 transition metals missed by 0.4 eV per atom on average, and a compound carries its elements' errors in proportion.", "The states at the Fermi level are averaged over about 0.1 eV.", "A label such as La1 counts that element's sites, in the structure's order.", "The formation energy is relative to double hcp La, ferromagnetic fcc Co (lower in r²SCAN than its usual form) and fcc Al.", "Our list of phases has no other structure of this formula, so none was compared.", "r²SCAN puts the magnetic metals Cr, Fe and Co too low in energy beside many of their compounds, so one that has been made can seem unstable, most of all where that element is among its competing phases. In our tests, the formation energies of CoSb, Co₂P, Zr₂Co, HfCo₂, FeGe, FeSi and Cr₃Si lay about 0.1 to 0.2 eV per atom above measured ones, but those of Pt's alloys with Cr or Fe (CrPt₃, FePt, FePt₃ and Fe₃Pt) lay about as far below.", "r²SCAN can give a metal moments that are too large, or that the real one lacks, and can choose the wrong order."], "structure": {"cell": {"a": 5.335, "c": 23.835}, "sites": [["La", "3a", 0, 0, 0], ["La", "6c", 0, 0, 0.1398], ["Co", "3b", 0, 0, 0.5], ["Co", "18h", 0.174, 0.826, 0.2513], ["Al", "6c", 0, 0, 0.3291]], "relaxed_in": "r²SCAN", "before_relaxation": {"source": "a guess, made by putting other elements into a known structure and scaling its cell", "space_group": "R-3m", "cell": {"a": 5.404, "c": 22.641}, "sites": [["La", "3a", 0, 0, 0], ["La", "6c", 0, 0, 0.1431], ["Co", "3b", 0, 0, 0.5], ["Co", "18h", 0.1664, 0.8336, 0.2624], ["Al", "6c", 0, 0, 0.3336]]}}, "values": {"formation_energy_eV_per_atom": -0.077, "energy_above_hull_meV_per_atom": 137, "cohesive_energy_eV_per_atom": 4.42, "band_gap_eV": 0.0, "states_at_fermi_level_per_eV_per_atom": 0.54, "unenhanced_sommerfeld_coefficient_mJ_per_K2_per_mol_of_atoms": 1.28, "density_g_per_cm3": 7.49, "volume_Å3_per_atom": 16.32, "magnetic_order": "antiferromagnetic", "kind_of_order_is_decided_in_this_method": true, "net_moment_μB_per_formula_unit": 0.0, "dimensions_of_bonding": 3, "is_polar": false, "nearest_neighbours_Å": {"Co–Al": 2.45, "Co–Co": 2.5, "La–Co": 3.0, "La–Al": 3.08}, "neighbours": {"La1": "6 Al at 3.08 Å, 12 Co at 3.31 Å and 2 La at 3.33 Å", "La2": "12 Co (6 at 3.00, 3 at 3.11 and 3 at 3.15 Å) and 4 La (1 at 3.33 and 3 at 3.34 Å)", "Co1": "6 Co at 2.50 Å and 6 La at 3.15 Å [icosahedron]", "Co2": "2 Al at 2.45 and 2.53 Å, 5 Co (1 at 2.50, 2 at 2.55 and 2 at 2.79 Å) and 5 La (2 at 3.00, 1 at 3.11 and 2 at 3.31 Å) [icosahedron]", "Al": "6 Co (3 at 2.45 and 3 at 2.53 Å), 3 La at 3.08 Å and 3 Al at 3.09 Å"}, "lowest_mixture_of_other_formulas": [{"formula": "CoAl", "space_group": "Pm-3m", "share_of_atoms": 0.333, "formation_energy_eV_per_atom": -0.537, "structure_is_from": "the Materials Project"}, {"formula": "LaCo3", "space_group": "R-3m", "share_of_atoms": 0.333, "formation_energy_eV_per_atom": -0.036, "structure_is_from": "Alexandria"}, {"formula": "LaCo", "space_group": "P6_3/mmc", "share_of_atoms": 0.333, "formation_energy_eV_per_atom": -0.07, "structure_is_from": "our own calculations"}], "energy_above_that_mixture_meV_per_atom": 137}, "notes_on_the_results": {"notes": ["DFT reaches this structure both by itself and after a learned potential has taken the relaxation's first steps. No distortion of lower symmetry was looked for, except any that an order of spins or orbitals brings, so the crystal may be unstable against one."]}, "run_times": {"relaxation_and_ground_state": ["The learned potential PET-OMat, first guess at the structure, which DFT may not use (12 atoms): 10 s on 4 vCPUs (AMD EPYC).", "r²SCAN single point, 6 runs (12 atoms): from 12 s (49 k-points, spin-polarised) to 45 s (256 k-points, spin-polarised, light settings) on 4 vCPUs (AMD EPYC), summing to 2.5 min.", "r²SCAN single point, 17 runs (spin-polarised): from 12 s (24 atoms, 128 k-points, light settings) to 93 s (12 atoms, 256 k-points, light settings) on 16 vCPUs (AMD EPYC), summing to 9.2 min.", "r²SCAN relaxation, 5 runs (spin-polarised): from 10 s (12 atoms, 108 k-points, 2 steps) to 46 s (24 atoms, 98 k-points, 5 steps) on 16 vCPUs (AMD EPYC), summing to 2.0 min.", "r²SCAN single point with band energies (24 atoms, 338 k-points, bands at 88 k-points, spin-polarised): 93 s on 16 vCPUs (AMD EPYC).", "Together these used 3.6 vCPU-hours."]}}